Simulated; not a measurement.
{"formula": "PtSiBi", "space_group": "R-3m", "property": "electric field gradients and quadrupole couplings", "method": {"name": "r²SCAN+rVV10", "program": "dft", "known_error": "These runs use's own PAW data, which differ from the ground state's."}, "notes": ["Spin–orbit coupling is left out, which can move the gradients at and beside Pt and Bi. In our tests it moved some heavy elements' by next to nothing, and Bi's in Bi₂Se₃ by over half.", "We haven't compared a gradient at Pt with measurement, so the known error doesn't cover it."], "caution": "Some of these results are doubtful; see the notes after them.", "values": {"sites": {"Pt": {"Vzz_1e21_V_per_m2": 6.66, "asymmetry": 0.0}, "Si": {"Vzz_1e21_V_per_m2": 0.56, "asymmetry": 0.0}, "Bi": {"Vzz_1e21_V_per_m2": 13.0, "asymmetry": 0.0, "Vzz_axis": "along c", "isotope": "209Bi", "quadrupole_coupling_size_MHz": 132, "highest_NQR_line_MHz": 22.1}}}, "structure": {"cell": {"a": 4.016, "c": 27.624}, "sites": [["Pt", "6c", 0, 0, 0.1093], ["Si", "6c", 0, 0, 0.1969], ["Bi", "6c", 0, 0, 0.3833]], "relaxed_in": "r²SCAN+rVV10", "starting_structure": "a calculated one from the Alexandria database"}, "ground_state": {"method": "r²SCAN+rVV10", "program": "dft", "energy_above_hull_meV_per_atom": 59, "magnetic_order": "none"}, "notes_on_the_results": {"notes": ["The gradients are for atoms at rest. Vzz is the tensor's principal value of largest size. A coupling is the size of eQVzz/h, for the isotope's tabulated quadrupole moment Q (Stone, IAEA, INDC(NDS)-0833, 2021, and for Bi arXiv:2503.19488).", "By Löwdin's projections in the DFT code, Bi's p orbital along the axis of Vzz holds 1.01 electrons, and the two across it 1.08 each on average. These counts move charge from anions to cations, so they compare only between sites with like neighbours, and to about 0.03 electron. In our tests an imbalance of under 0.2 electron followed the gradient poorly.", "The gradient at Pt is what is left of large parts that cancel.", "At Pt and Si, a coarser mesh of k-points may change the gradient by up to a quarter, or by 0.04 × 10²¹ V/m² where it is small."]}, "run_times": {"this_property": ["r²SCAN+rVV10 single point with electric field gradients (6 atoms, 3,267 k-points): 96 s on 4 vCPUs (Intel Xeon).", "r²SCAN+rVV10 single point with electric field gradients on a coarser k-mesh as a check (6 atoms, 1,728 k-points): 19 s on 4 vCPUs (Intel Xeon).", "r²SCAN+rVV10 single point (6 atoms, 784 k-points): 15 s on 4 vCPUs (AMD EPYC).", "Together these used 8.7 vCPU-minutes."]}}